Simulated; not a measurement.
{"formula": "TmMn12", "space_group": "I-4m2", "property": "surface energy and work function", "of": {"face": "(1 0 0)", "terminations": ["Mn, with Mn at 0.66 Å and 4 Mn at 0.91 Å beneath it as cut", "TmMn4, with Mn at 1.34 Å beneath it as cut"]}, "method": {"name": "r²SCAN on a slab", "program": "our DFT code", "known_error": "In our r²SCAN tests on four faces of Fe and Ni, work functions were 0.25 to 1.0 eV too low, and Fe's mean surface energy matched measurement; other magnets' are untested."}, "notes": ["The slab was started in the crystal's magnetic order, and no other was tried at the face.", "The surface stress is rough: in our test on one face of a metal, it went from 0.8 to 1.9 N/m with the mesh and the thickness.", "The moments are sizes, for each element's outermost atoms, however deep those lie. Each is within a sphere whose radius is about 0.4 of its atom's shortest bond, so a change in that bond at the face changes the value by that alone.", "The cut breaks 37.5 Mn–Mn (2.50 to 2.87 Å) and 15.5 Tm–Mn (3.11 to 3.43 Å) bonds per nm², for the two new faces together.", "The slab's two sides differ, so its energy and stress are their means, and any pair of numbers is in the order of the terminations.", "The slab is bare and stoichiometric. A learned potential (PET-OMat) chose its cut and starting positions, from which r²SCAN relaxed it, with its middle held. A reconstruction may have been missed, and no other thickness was tried.", "The remaining notes are on the crystal's structure and ground state.", "Tm is calculated as trivalent, with its 4f electrons held in the core, so their moment and levels are left out. Its PAW file is pslibrary's, regenerated with an added f projector that was set by agreement with VASP.", "A non-collinear magnetic order, of which none was calculated, may be lower.", "r²SCAN can give a metal moments that are too large, or that the real one lacks, and can choose the wrong order.", "r²SCAN's large moments on Mn made several metals' volumes over 5% too large in our tests."], "caution": "The crystal's structure or ground state is in some doubt; see the notes after the results.", "values": {"mean_surface_energy_J_per_m2": 1.74, "work_function_eV": [4.42, 4.15], "mean_tensile_surface_stress_averaged_over_directions_N_per_m": 0.0, "outer_atoms_move_out_from_slab_middle_A": [{"Mn": -0.09}, {"Tm": -0.23, "Mn": -0.02}], "moment_within_spheres_of_topmost_atoms_μB": [{"Mn": 4.07}, {"Mn": 4.05}], "their_moment_within_spheres_in_the_crystal_μB": [{"Mn": 3.77}, {"Mn": 3.71}]}, "structure": {"cell": {"a": 9.02, "c": 5.023}, "sites": [["Tm", "2a", 0, 0, 0], ["Mn", "8h", 0.2465, 0.7465, 0.25], ["Mn", "8i", 0.222, 0, 0.5274], ["Mn", "8i", 0.3513, 0, 0.0354]], "relaxed_in": "r²SCAN", "starting_structure": "a calculated one from the Materials Project", "slab": {"atoms": 52, "thickness_A": 18.0, "surface_cell": {"a": 5.02, "b": 9.02, "gamma": 90.0}}}, "ground_state": {"method": "r²SCAN", "program": "our DFT code", "energy_above_hull_meV_per_atom": 18, "magnetic_order_without_4f_moments": "antiferromagnetic", "kind_of_order_is_decided_in_this_method": false}, "notes_on_the_results": {"notes": ["The remaining notes are on the crystal's structure and ground state.", "The crystal's relaxation began in space group I4/mmm with 13 atoms in the primitive cell, and didn't keep that symmetry.", "The magnetic order is undecided, since the runs disagree on how the lowest states rank.", "Against the structure on which the magnetic orders were first compared, the lowest one's relaxation strains the crystal by up to 1.9% and shifts atoms by up to 0.18 Å."]}, "run_times": {"this_property": ["The learned potential PET-OMat, first guess at the structure, which DFT may not use (26 atoms): 11 s on 4 vCPUs (AMD EPYC).", "The learned potential PET-OMat, screening and relaxations of candidate slabs, 3 runs (at most 96 atoms): from 52 s (1 face) to 2.1 min (6 faces) on 16 vCPUs, summing to 4.1 min.", "Our DFT code, r²SCAN relaxation in a fixed cell, 4 runs (spin-polarised, cell with vacuum): from 6.9 min (52 atoms, 32 k-points, 6 steps) to 23 min (78 atoms, 16 k-points, 7 steps) on 16 vCPUs (Intel Xeon), summing to 57 min.", "Our DFT code, r²SCAN single point, 7 runs (spin-polarised): from 4.3 min (26 atoms, 528 k-points) to 19 min (78 atoms, 36 k-points, cell with vacuum) on 16 vCPUs (Intel Xeon), summing to 78 min.", "Together these used 37 vCPU-hours.", "These runs were for 4 cuts of its faces together."]}}